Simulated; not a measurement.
{"formula": "Ca8AsP5", "space_group": "I-4", "property": "band gap", "method": {"name": "HSE06, without phonons or spin–orbit coupling", "program": "dft", "known_error": "In our tests HSE06 closed several narrow gaps, of up to 0.3 eV, and an optical one of 0.75 eV. A zero can also be false where the real crystal has a lower symmetry."}, "values": {"band_gap_eV": 0.0}, "structure": {"cell": {"a": 8.759, "c": 8.726}, "sites": [["Ca", "8g", 0.0689, 0.1828, 0.3079], ["Ca", "8g", 0.071, 0.3238, 0.9439], ["As", "2a", 0, 0, 0], ["P", "2c", 0, 0.5, 0.25], ["P", "8g", 0.1261, 0.2507, 0.6259]], "relaxed_in": "r²SCAN", "starting_structure": "a calculated one from the Alexandria database"}, "ground_state": {"method": "r²SCAN", "program": "dft", "energy_above_hull_meV_per_atom": 71, "band_gap_eV": 0.0, "magnetic_order": "none"}, "notes_on_the_results": {"notes": ["The remaining notes are on the crystal's structure and ground state.", "The ground state's Fermi level lies about 0.6 eV below a gap of about 2.0 eV, with 2 holes between them for every 14 atoms."]}, "run_times": {"this_property": ["HSE06 single point with band energies (14 atoms, 45 k-points, bands at 7 k-points): 37 s on 16 vCPUs (AMD EPYC)."]}}